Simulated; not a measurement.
{"layers_of": "SiH", "formula": "SiH", "series": "Only the coverage changes.", "face": "CoSi(100)", "about": "Part of a network of reactions for the thermal atomic layer deposition of CoSi on itself. The slab was cut from the crystal at rev-vdW-DF2's lattice (a = 4.419 Å), and is 7.5 Å thick, with its lowest 50% of atoms held and Co and Si outermost. In rev-vdW-DF2 it had the lowest surface energy, by only 1 to 3%, of 29 endings of 6 low-index faces that aren't polar, each in its smallest cell, at chemical potentials midway between those of the film's equilibria with its two neighbouring solids. In rev-vdW-DF2's tests of this slab with Cl, CO and an adatom, a finer k-mesh than the energies' moved an energy of adsorption by up to 0.008 eV (0.5%), a wider cell (where the site was the same) by 0.005 eV (0.3%), and more held layers by 0.01 eV (0.7%), where the percentages are of those energies' mean size. The clean slab has no moment in rev-vdW-DF2, but r²SCAN+rVV10 has a magnetic state that is 20 meV an atom lower, which isn't used.", "method": "Plane-wave PAW DFT in our DFT code. rev-vdW-DF2 made the structures and vibrations, from starts that learned potentials proposed, and r²SCAN+rVV10, optB88-vdW and RPBE are single points on those structures. optB88-vdW is close kin to rev-vdW-DF2, so their agreement shows little. RPBE has no dispersion, so it binds large fragments too weakly, to the slab and to each other. A star marks what is adsorbed. Energies are electronic, with no zero-point energy unless they say so. PET-MAD ran with D3 dispersion. The slab is Co48Si48, with its lowest 48 atoms held, in a cell of 1.17 nm² by 25 Å, with a dipole correction. Its k-mesh is 2×2 shifted for structures and 3×3 for energies, which are extrapolated from a Gaussian smearing of 0.2 eV. Each energy had a search for lower electronic states. rev-vdW-DF2's also tested for a magnet, and the other methods have spin only where it found one. Each layer is the lowest that was found with every copy whole and touching the slab, and with no atom of the slab over about 1.8 Å from its site. It has to repeat with the cell, so an order that doesn't fit is missed. Copies may not come within bonding distance, of about 1.25 single bonds, except by metal, Si or B atoms, or as bare P. Nothing here tests a layer against breaking up, or against a compound of the film.", "known_errors": ["Against 9 binding energies of H, O and small molecules on Ru, Rh and Ir, derived from measurements, the mean absolute error was 0.33 eV (29% of the mean size) in rev-vdW-DF2, 0.49 (43%) in r²SCAN+rVV10, 0.33 (29%) in optB88-vdW and 0.29 (25%) in RPBE. In rev-vdW-DF2, all of them were too strong. RPBE's error is mostly that of NH₃ and two alkanes, which it binds too weakly or not at all. In rev-vdW-DF2, 7 differences between them of over 0.2 eV (0.61 on average) were 25% off, and 100% had the right sign. So rev-vdW-DF2 missed our pass mark (0.2 eV and 25%, with differences under 50% off and 85% right in sign). Trends between faces are barely tested. No measured case had a halogen, a precursor or a large ligand, or was on Mo or a compound.", "Against the 7 densest layers seen in vacuum on Ru and Rh, the mean absolute error was 0.10 of a layer (17% of the mean size) in rev-vdW-DF2, 0.14 (23%) in r²SCAN+rVV10, 0.10 (17%) in optB88-vdW and 0.08 (14%) in RPBE. Ours end where one more molecule binds by under 30 kT, partly at assumed temperatures, and Cl's and Br's were 56% and 31% too dense in rev-vdW-DF2, though slow sticking may limit the measured ones. Against 2 measured falls of binding with coverage on Ru, the mean absolute error was 0.18 eV (41% of the mean size) in rev-vdW-DF2, 0.15 (34%) in r²SCAN+rVV10, 0.18 (40%) in optB88-vdW and 0.07 (16%) in RPBE. So rev-vdW-DF2 met our pass mark (20% in the layers, and 0.2 eV and 50% in the falls). No measured case was of a large ligand, or on Mo or a compound.", "For 42 random fragments and faces, a search twice as long from another seed differed by 0.010 eV a copy on average over 216 counts (4% of their mean change with coverage), and 0.24 at worst, where no atom of the slab had moved by over 0.8 Å. Where one had, it was 0.037 eV a copy on average over 69 counts (11% of their mean change with coverage), and 0.23 at worst.", "In 54 random cases with no spin in the narrower cells, VASP's r²SCAN+rVV10 gave the changes in a copy's mean energy with coverage within 0.011 eV of this program's on average (2.4% of their mean size), and 0.05 eV at worst."], "search": "At each count the learned potential PET-MAD began 64 to 128 relaxations, of ordered and random arrangements and of changes to the lowest. Another learned potential also ranked the lowest, with short anneals. DFT relaxed up to 5 of each count, and a lower one may exist.", "reaction": "SiH4(g) → SiH* + 1.5 H2(g)", "how_to_read": "A further copy's energy is the mean for those added since the row before. Structures have z from the clean slab's highest atom. Distances between copies leave out H. Only the last listed copy vibrates, with everything else still, and it needn't be a typical one.", "clean_face_in_rev-vdW-DF2": {"sides_Å": [[12.5, 0.0], [-3.12, 9.37]], "repeats_of_its_smallest_cell": 6, "work_function_eV": 4.79, "highest_atoms_Å": "Si 7.82 3.70 -2.17; Si 10.94 0.57 -2.17; Si 1.57 3.70 -2.17; Si 4.69 0.57 -2.17; Si 4.69 6.82 -2.17; Si -1.56 6.82 -2.17; Co 5.61 4.66 -2.16; Co 8.74 1.54 -2.16; Co -0.64 4.66 -2.16; Co 2.48 1.54 -2.16; Co 2.48 7.79 -2.16; Co 8.73 7.79 -2.16; Co 4.73 2.49 -0.87; Co 4.74 8.74 -0.87; Co 10.98 2.49 -0.86; Co -1.52 8.74 -0.87; Co 1.61 5.62 -0.87; Co 7.86 5.61 -0.87; Si 6.86 1.55 -0.64; Si 6.86 7.79 -0.64; Si 0.61 1.55 -0.64; Si 0.61 7.80 -0.64; Si 3.73 4.67 -0.64; Si 9.98 4.67 -0.64; Si 6.35 4.07 0.00; Si 9.47 0.95 0.00; Si 0.10 4.08 0.00; Si 3.22 0.95 0.00; Si 3.22 7.20 0.00; Si 9.47 7.20 0.00; Co 8.46 3.07 -0.07; Co 8.46 9.32 -0.07; Co 2.21 3.08 -0.07; Co 2.21 9.33 -0.07; Co 5.34 6.20 -0.07; Co -0.91 6.20 -0.07"}, "layers": [{"copies": 1, "per_nm²": 0.9, "each_further_copy_eV": {"rev-vdW-DF2": -0.48, "r²SCAN+rVV10": -0.5, "optB88-vdW": -0.3, "RPBE": -0.12, "range": "0.38 eV, 109% of their mean size (0.20 eV without RPBE)", "signs": "agree"}, "in_rev-vdW-DF2": {"copies_by_their_bonds": {"H to 1 Co; Si to 2 Co and 2 Si": 1}, "bonds_to_the_slab_Å": {"H–Co": "1.58", "Si–Co": "2.36 to 2.51", "Si–Si": "2.46 to 2.85"}, "mean_bader_charge_e": 0.08, "work_function_eV": 4.97, "largest_move_of_a_slab_atom_Å": 0.16, "the_last_copy's_wavenumbers_cm-1": "97 154 278 440 628 1575", "structure_Å": "Si 10.62 8.68 1.38; H 8.98 9.51 1.52"}}, {"copies": 3, "per_nm²": 2.6, "each_further_copy_eV": {"rev-vdW-DF2": -0.87, "r²SCAN+rVV10": -0.94, "optB88-vdW": -0.71, "RPBE": -0.59, "range": "0.35 eV, 45% of their mean size (0.23 eV without RPBE)", "signs": "agree"}, "mean_of_all_copies_eV": {"rev-vdW-DF2": -0.74, "r²SCAN+rVV10": -0.79, "optB88-vdW": -0.58, "RPBE": -0.43}, "in_rev-vdW-DF2": {"copies_by_their_bonds": {"Si to 2 Co and 3 Si": 2, "Si to 1 Co and 3 Si": 1}, "bonds_to_the_slab_Å": {"Si–Co": "2.22 to 2.35", "Si–Si": "2.69 to 2.91"}, "to_the_nearest_other_copy_Å": "2.43 to 2.46", "contacts_of_bonding_length_between_copies": {"Si–Si": 3}, "mean_bader_charge_e": 0.17, "work_function_eV": 4.75, "largest_move_of_a_slab_atom_Å": 0.27, "the_last_copy_is_bonded": "Si to 2 Co and 3 Si", "the_last_copy's_wavenumbers_cm-1": "191 239 301 501 563 2057", "structure_Å": "Si 5.25 8.11 1.41; H 4.31 8.24 2.58; Si 7.61 8.55 1.83; H 7.97 8.96 3.23; Si 7.24 6.16 1.39; H 7.44 5.25 2.58"}}, {"copies": 6, "per_nm²": 5.1, "each_further_copy_eV": {"rev-vdW-DF2": -0.76, "r²SCAN+rVV10": -0.8, "optB88-vdW": -0.58, "RPBE": -0.41, "range": "0.39 eV, 61% of their mean size (0.22 eV without RPBE)", "signs": "agree"}, "mean_of_all_copies_eV": {"rev-vdW-DF2": -0.75, "r²SCAN+rVV10": -0.79, "optB88-vdW": -0.58, "RPBE": -0.42}, "in_rev-vdW-DF2": {"copies_by_their_bonds": {"Si to 2 Co and 3 Si": 4, "Si to 1 Co and 3 Si": 1, "Si to 1 Co and 1 Si": 1}, "bonds_to_the_slab_Å": {"Si–Co": "2.21 to 2.34", "Si–Si": "2.67 to 2.93"}, "to_the_nearest_other_copy_Å": "2.41 to 2.44", "contacts_of_bonding_length_between_copies": {"Si–Si": 5}, "mean_bader_charge_e": 0.18, "work_function_eV": 4.66, "largest_move_of_a_slab_atom_Å": 0.25, "the_last_copy_is_bonded": "Si to 1 Co and 1 Si", "the_last_copy's_wavenumbers_cm-1": "220 290 309 528 616 2061", "structure_Å": "Si 2.05 5.07 1.41; H 1.04 5.27 2.51; Si 5.29 8.23 1.42; H 4.33 8.32 2.57; Si 7.65 8.58 1.84; H 8.00 8.99 3.24; Si 4.16 2.96 1.39; H 4.40 2.02 2.53; Si 7.34 6.20 1.39; H 7.45 5.25 2.56; Si 4.40 5.30 1.93; H 4.76 5.62 3.36"}}, {"copies": 9, "per_nm²": 7.7, "each_further_copy_eV": {"rev-vdW-DF2": -0.71, "r²SCAN+rVV10": -0.72, "optB88-vdW": -0.52, "RPBE": -0.31, "range": "0.41 eV, 73% of their mean size (0.20 eV without RPBE)", "signs": "agree"}, "mean_of_all_copies_eV": {"rev-vdW-DF2": -0.74, "r²SCAN+rVV10": -0.77, "optB88-vdW": -0.56, "RPBE": -0.38}, "in_rev-vdW-DF2": {"copies_by_their_bonds": {"Si to 2 Co and 3 Si": 6, "Si to 1 Co": 3}, "bonds_to_the_slab_Å": {"Si–Co": "2.24 to 2.37", "Si–Si": "2.63 to 2.87"}, "to_the_nearest_other_copy_Å": "2.40 to 2.41", "contacts_of_bonding_length_between_copies": {"Si–Si": 6}, "mean_bader_charge_e": 0.19, "work_function_eV": 4.54, "largest_move_of_a_slab_atom_Å": 0.24, "the_last_copy_is_bonded": "Si to 2 Co and 3 Si", "the_last_copy's_wavenumbers_cm-1": "208 272 314 531 608 2039", "structure_Å": "Si -1.01 8.28 1.42; H -2.03 8.40 2.53; Si 5.24 2.03 1.42; H 4.22 2.15 2.53; Si 8.36 5.16 1.42; H 7.34 5.27 2.53; Si 1.33 8.44 1.95; H 1.69 8.74 3.39; Si 7.58 2.19 1.95; H 7.94 2.49 3.38; Si -1.80 5.31 1.95; H -1.43 5.62 3.38; Si 1.12 6.12 1.39; H 1.27 5.12 2.51; Si 7.37 -0.13 1.39; H 7.52 -1.13 2.51; Si 10.49 3.00 1.39; H 10.64 1.99 2.51"}}, {"copies": 12, "per_nm²": 10.2, "each_further_copy_eV": {"rev-vdW-DF2": -0.45, "r²SCAN+rVV10": -0.51, "optB88-vdW": -0.33, "RPBE": 0.01, "range": "0.52 eV, 160% of their mean size (0.18 eV without RPBE)", "signs": "too near zero to tell"}, "mean_of_all_copies_eV": {"rev-vdW-DF2": -0.66, "r²SCAN+rVV10": -0.71, "optB88-vdW": -0.5, "RPBE": -0.28}, "in_rev-vdW-DF2": {"copies_by_their_bonds": {"Si to 2 Co and 3 Si": 6, "Si to 1 Co and 1 Si": 5, "Si to 1 Co": 1}, "bonds_to_the_slab_Å": {"Si–Co": "2.19 to 2.47", "Si–Si": "2.39 to 2.86"}, "to_the_nearest_other_copy_Å": "2.28 to 2.44", "contacts_of_bonding_length_between_copies": {"Si–Si": 12}, "mean_bader_charge_e": 0.15, "work_function_eV": 4.57, "largest_move_of_a_slab_atom_Å": 0.29, "the_last_copy_is_bonded": "Si to 2 Co and 3 Si", "the_last_copy's_wavenumbers_cm-1": "201 294 323 496 646 2069", "structure_Å": "Si -1.16 4.89 1.95; H -0.69 4.91 3.37; Si -0.80 7.63 2.08; H -0.98 7.23 3.53; Si 4.12 9.27 1.44; H 4.40 8.30 2.56; Si 1.07 9.05 1.94; H 1.54 9.52 3.30; Si 10.28 2.94 1.41; H 10.56 1.92 2.50; Si 7.24 6.21 1.39; H 7.47 5.21 2.50; Si 0.83 -0.03 1.51; H 0.98 1.23 2.32; Si 7.85 2.08 1.91; H 7.86 2.53 3.35; Si 7.93 8.37 1.91; H 7.68 8.87 3.31; Si 4.19 3.16 1.38; H 4.32 2.28 2.60; Si 4.49 5.52 1.89; H 4.80 5.82 3.33; Si 2.19 5.02 1.40; H 1.34 5.16 2.63"}}, {"copies": 13, "per_nm²": 11.1, "each_further_copy_eV": {"rev-vdW-DF2": 0.22, "r²SCAN+rVV10": 0.27, "optB88-vdW": 0.41, "RPBE": 0.69, "range": "0.47 eV, 118% of their mean size (0.19 eV without RPBE)", "signs": "agree"}, "mean_of_all_copies_eV": {"rev-vdW-DF2": -0.6, "r²SCAN+rVV10": -0.63, "optB88-vdW": -0.43, "RPBE": -0.21}, "in_rev-vdW-DF2": {"copies_by_their_bonds": {"Si to 2 Co and 3 Si": 5, "Si to 1 Co and 1 Si": 4, "Si to 1 Co": 2, "Si to 1 Co and 3 Si": 1, "Si to 2 Co and 2 Si": 1}, "bonds_to_the_slab_Å": {"Si–Co": "2.20 to 2.42", "Si–Si": "2.40 to 2.91"}, "to_the_nearest_other_copy_Å": "2.29 to 2.41", "contacts_of_bonding_length_between_copies": {"Si–Si": 14}, "mean_bader_charge_e": 0.15, "work_function_eV": 4.53, "largest_move_of_a_slab_atom_Å": 0.33, "the_last_copy_is_bonded": "Si to 2 Co and 2 Si", "the_last_copy's_wavenumbers_cm-1": "176 257 346 472 779 2066", "structure_Å": "Si -0.69 7.45 2.10; H -0.87 7.10 3.55; Si 8.17 8.15 1.99; H 8.47 8.35 3.45; Si 1.07 9.01 1.93; H 1.48 9.53 3.29; Si 9.49 3.34 2.09; H 8.98 3.31 3.52; Si 4.09 3.18 1.40; H 4.11 2.32 2.63; Si 7.16 6.17 1.40; H 7.38 5.15 2.50; Si -1.24 4.83 1.93; H -0.61 4.78 3.30; Si 4.21 9.12 1.40; H 4.49 8.22 2.57; Si 7.37 2.01 1.73; H 6.51 2.60 2.81; Si 2.15 5.01 1.38; H 1.32 5.16 2.61; Si 4.45 5.51 1.88; H 4.74 5.83 3.32; Si 1.17 -0.11 1.46; H 1.34 1.02 2.43; Si -1.18 2.02 1.54; H -0.06 2.20 2.51"}}, {"copies": 15, "per_nm²": 12.8, "each_further_copy_eV": {"rev-vdW-DF2": 0.06, "r²SCAN+rVV10": 0.17, "optB88-vdW": 0.17, "RPBE": 0.46, "range": "0.40 eV, 186% of their mean size (0.11 eV without RPBE)", "signs": "agree"}, "mean_of_all_copies_eV": {"rev-vdW-DF2": -0.51, "r²SCAN+rVV10": -0.52, "optB88-vdW": -0.35, "RPBE": -0.12}, "in_rev-vdW-DF2": {"copies_by_their_bonds": {"Si to 1 Co and 1 Si": 5, "Si to 1 Co": 4, "Si to 2 Co and 3 Si": 3, "H to 1 Co; Si to 2 Co and 2 Si": 1, "Si to 1 Si": 1, "Si to 1 Co and 2 Si": 1}, "bonds_to_the_slab_Å": {"H–Co": "1.57", "Si–Co": "2.20 to 2.46", "Si–Si": "2.37 to 2.91"}, "to_the_nearest_other_copy_Å": "2.27 to 2.38", "contacts_of_bonding_length_between_copies": {"Si–Si": 21}, "mean_bader_charge_e": 0.11, "work_function_eV": 4.6, "largest_move_of_a_slab_atom_Å": 0.46, "the_last_copy_is_bonded": "Si to 2 Co and 3 Si", "the_last_copy's_wavenumbers_cm-1": "168 256 337 515 618 2040", "structure_Å": "Si 11.78 1.43 2.12; H 11.60 0.89 3.53; Si 0.71 6.15 1.39; H -1.02 6.24 1.51; Si 7.60 5.90 1.28; H 7.91 5.06 2.48; Si 8.59 0.22 2.30; H 9.14 0.78 3.60; Si 4.79 2.82 1.51; H 4.15 1.92 2.53; Si -1.79 9.09 1.29; H -1.51 8.16 2.43; Si 8.17 8.08 2.04; H 8.88 7.89 3.34; Si 1.96 7.96 1.93; H 2.57 7.79 3.30; Si 4.34 5.03 2.12; H 4.83 5.14 3.55; Si 5.88 7.34 2.32; H 6.10 6.87 3.73; Si 6.33 0.77 2.19; H 5.87 0.85 3.62; Si 2.08 4.48 2.16; H 1.75 4.06 3.57; Si 7.36 2.87 1.91; H 7.67 3.26 3.33; Si 1.60 1.94 2.06; H 2.26 1.76 3.39; Si 10.37 3.16 1.43; H 10.43 4.34 2.37"}}, {"copies": 16, "per_nm²": 13.7, "mean_of_all_copies_eV": {"rev-vdW-DF2": -0.45, "r²SCAN+rVV10": -0.46, "optB88-vdW": -0.3, "RPBE": -0.06}, "in_rev-vdW-DF2": {"copies_by_their_bonds": {"Si to 1 Co": 5, "Si to 1 Co and 1 Si": 5, "Si to 2 Co and 3 Si": 3, "Si to 1 Si": 1, "H to 1 Co; Si to 2 Co and 2 Si": 1, "Si to 2 Co and 2 Si": 1}, "bonds_to_the_slab_Å": {"H–Co": "1.56", "Si–Co": "2.19 to 2.47", "Si–Si": "2.41 to 2.92"}, "to_the_nearest_other_copy_Å": "2.29 to 2.39", "contacts_of_bonding_length_between_copies": {"Si–Si": 25}, "mean_bader_charge_e": 0.12, "work_function_eV": 4.58, "largest_move_of_a_slab_atom_Å": 0.86, "the_last_copy_is_bonded": "Si to 2 Co and 3 Si", "the_last_copy's_wavenumbers_cm-1": "231 311 351 594 672 2100", "structure_Å": "Si 11.58 1.45 2.14; H 11.44 0.87 3.53; Si 7.68 5.93 1.32; H 8.13 5.09 2.48; Si 6.15 7.42 2.56; H 6.34 6.87 3.94; Si 8.61 0.23 2.39; H 9.09 0.86 3.67; Si 1.36 1.98 2.10; H 1.99 1.88 3.46; Si 0.63 6.17 1.42; H -1.11 6.26 1.46; Si 10.24 3.19 1.44; H 10.41 4.39 2.33; Si 5.46 4.37 2.27; H 5.61 4.61 3.75; Si 1.80 8.07 2.03; H 1.33 8.50 3.39; Si 3.60 6.36 2.37; H 3.94 6.62 3.82; Si 7.45 2.90 2.00; H 8.12 3.13 3.34; Si 4.07 2.74 1.47; H 3.96 1.66 2.51; Si 6.39 0.80 2.15; H 5.87 0.90 3.56; Si 2.08 4.56 2.22; H 1.84 4.14 3.64; Si 8.38 8.09 2.08; H 9.19 7.88 3.32; Si -1.70 9.17 1.30; H -1.30 8.18 2.35"}}, {"copies": 17, "per_nm²": 14.5, "mean_of_all_copies_eV": {"rev-vdW-DF2": -0.38, "r²SCAN+rVV10": -0.38, "optB88-vdW": -0.22, "RPBE": 0.01}, "in_rev-vdW-DF2": {"copies_by_their_bonds": {"Si to 1 Co": 5, "Si to 1 Co and 1 Si": 5, "Si to 2 Co and 3 Si": 3, "Si to 1 Si": 2, "Si to 2 Co and 1 Si": 1, "H to 1 Co; Si to 2 Co and 2 Si": 1}, "bonds_to_the_slab_Å": {"H–Co": "1.54", "Si–Co": "2.20 to 2.46", "Si–Si": "2.42 to 2.92"}, "to_the_nearest_other_copy_Å": "2.28 to 2.39", "contacts_of_bonding_length_between_copies": {"Si–Si": 26}, "mean_bader_charge_e": 0.1, "work_function_eV": 4.55, "largest_move_of_a_slab_atom_Å": 0.87, "the_last_copy_is_bonded": "Si to 1 Co", "the_last_copy's_wavenumbers_cm-1": "230 267 343 583 641 2016", "structure_Å": "Si 8.65 0.21 2.39; H 9.12 0.82 3.68; Si 1.38 1.98 2.10; H 1.99 1.77 3.45; Si 10.18 3.16 1.44; H 10.27 4.42 2.27; Si -1.71 9.13 1.28; H -1.33 8.16 2.36; Si 0.22 4.18 2.64; H -0.55 4.26 3.93; Si 6.15 7.40 2.56; H 6.36 6.86 3.94; Si 7.48 2.88 2.00; H 8.20 3.09 3.33; Si 2.57 4.26 2.48; H 3.08 3.67 3.77; Si 4.21 2.64 1.46; H 4.04 1.59 2.53; Si 6.42 0.77 2.16; H 5.90 0.86 3.57; Si 7.68 5.91 1.32; H 8.18 5.09 2.47; Si 0.51 6.18 1.44; H -1.25 6.33 1.36; Si 3.61 6.37 2.39; H 3.99 6.66 3.83; Si 1.79 8.02 2.06; H 1.35 8.45 3.43; Si 5.53 4.35 2.26; H 5.61 4.58 3.74; Si 8.38 8.07 2.07; H 9.18 7.86 3.32; Si 11.56 1.40 2.12; H 11.51 0.90 3.55"}}, {"copies": 18, "per_nm²": 15.4, "mean_of_all_copies_eV": {"rev-vdW-DF2": -0.14, "r²SCAN+rVV10": -0.16, "optB88-vdW": 0.03, "RPBE": 0.23}, "in_rev-vdW-DF2": {"copies_by_their_bonds": {"Si to 1 Co and 1 Si": 6, "Si to 2 Co and 2 Si": 6, "Si to 1 Co": 6}, "bonds_to_the_slab_Å": {"Si–Co": "2.23 to 2.78", "Si–Si": "2.52 to 2.77"}, "to_the_nearest_other_copy_Å": "2.27 to 2.38", "contacts_of_bonding_length_between_copies": {"Si–Si": 36, "H–Si": 6}, "mean_bader_charge_e": 0.08, "work_function_eV": 4.34, "largest_move_of_a_slab_atom_Å": 0.32, "the_last_copy_is_bonded": "Si to 1 Co", "the_last_copy's_wavenumbers_cm-1": "231 285 376 600 617 2080", "structure_Å": "Si 8.37 8.01 2.11; H 8.42 7.97 3.62; Si 5.24 4.89 2.11; H 5.29 4.85 3.62; Si 2.13 8.02 2.12; H 2.17 7.98 3.62; Si 2.12 1.76 2.11; H 2.17 1.72 3.62; Si -0.99 4.89 2.12; H -0.97 4.87 3.63; Si 8.38 1.76 2.11; H 8.42 1.73 3.62; Si 4.68 8.91 1.41; H 3.84 7.90 2.42; Si 1.55 5.78 1.41; H 0.71 4.77 2.42; Si -1.56 8.90 1.41; H -2.40 7.91 2.42; Si 10.94 2.66 1.41; H 10.10 1.65 2.42; Si 7.81 5.78 1.41; H 6.97 4.79 2.42; Si 4.69 2.65 1.41; H 3.85 1.67 2.42; Si -0.15 7.34 2.25; H -0.38 7.07 3.71; Si 9.22 4.21 2.25; H 8.99 3.94 3.71; Si 6.09 7.34 2.25; H 5.86 7.06 3.70; Si 6.10 1.09 2.25; H 5.87 0.82 3.71; Si 2.96 4.21 2.24; H 2.73 3.94 3.70; Si 12.34 1.09 2.25; H 12.11 0.81 3.70"}}], "denser_layers": "With 19 copies PET-MAD's relaxations left no such layer: a copy broke up (32 starts). DFT didn't try that count. Beyond 17 in the cell further copies bind over 3.5 eV more weakly than a lone one in rev-vdW-DF2, so those rows are forced packings. A real layer may saturate well before that, or take up more by rebuilding the face further.", "lower_structures": ["In rev-vdW-DF2, with 13 in the cell, a start in which a copy broke up ended 0.31 eV a cell lower, so that layer is at best metastable."], "whether_the_methods_agree_on_further_copies": {"margin_eV": 0.05, "on_each_member's_sign": {"agree": 6, "disagree": 0, "too_close_to_tell": 1}, "on_each_pair's_order": {"agree": 20, "disagree": 0, "too_close_to_tell": 1}}, "doubts": ["Some of these results are doubtful; see the notes after them."], "notes_on_the_results": {"doubts": ["With 16, 17 in the cell, atoms of the slab move by up to 0.9 Å, which the listed structures don't show. So those energies include a lifting of atoms or a rebuilding of the face, which wasn't searched for itself. They can lie several eV a cell above the lowest, so no further copy's energy is listed between such a row and the next."]}, "run_times": ["a search for a fragment's layers with the learned potential PET-MAD (144 atoms): 6,215 s on 16 vCPUs (AMD EPYC).", "anneals by molecular dynamics, and relaxations with a learned potential, and not DFT, 10 runs (98 to 132 atoms): 99 to 147 s each on one shared H100.", "relaxations with a learned potential, and not DFT, 10 runs (98 to 132 atoms): 1 to 2 s each on one shared H100.", "rev-vdW-DF2 relaxation of a slab in our DFT code, 38 runs (96 to 132 atoms): 26 to 253 s each on 16 vCPUs (AMD EPYC).", "rev-vdW-DF2 single point on a slab in our DFT code, with a search for lower electronic states, 12 runs (96 to 132 atoms): 18 to 734 s each on 16 vCPUs (AMD EPYC).", "r²SCAN+rVV10 single point on a slab in our DFT code, with a search for lower electronic states, 11 runs (96 to 132 atoms): 172 to 246 s each on 16 vCPUs (AMD EPYC).", "optB88-vdW single point on a slab in our DFT code, with a search for lower electronic states, 11 runs (96 to 132 atoms): 42 to 96 s each on 16 vCPUs (AMD EPYC).", "RPBE single point on a slab in our DFT code, with a search for lower electronic states, 11 runs (96 to 132 atoms): 36 to 71 s each on 16 vCPUs (AMD EPYC).", "rev-vdW-DF2 force constants of an adsorbate by finite differences in our DFT code, 10 runs (98 to 132 atoms): 182 to 274 s each on 16 vCPUs (AMD EPYC)."]}